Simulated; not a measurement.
{"formula": "Ga4SnO7", "space_group": "Pmn2_1", "property": "lattice thermal conductivity", "of": {"temperature_K": 300}, "method": {"name": "the phonons' Boltzmann equation with three-phonon, four-phonon and isotope scattering, and wave-like tunnelling between branches, on forces from r²SCAN", "program": "The DFT code, phono3py 4.13 and FourPhonon 1.3, with our own scripts for the force constants", "known_error": "In our test of r²SCAN near 300 K on 44 crystals that are bonded in three dimensions, it lay typically 13% above single crystals' measured values and 50% above polycrystals', and one in ten was off by a factor of 2."}, "notes": ["The crystal is taken as perfectly ordered, and any mixing of its elements on one kind of site, as in a solid solution, would usually lower the conductivity, and greatly if their masses differ widely.", "The conductivity is a mean over directions, for the perfect lattice as it is at 0 K, whether or not that survives to this temperature.", "The force constants were fitted to the forces in 70 randomly displaced supercells, with Born charges found by perturbation theory with r²SCAN.", "The strongest bonds set the cubic forces' share, which says little of a loosely held atom.", "The carriers' medians are weighted by the heat that each mode carries, and that of the free path needn't be the product of the other two. These medians follow whichever modes still carry the heat, so more scattering can raise them.", "Branches are counted from the lowest at each wavevector.", "The phonons' mesh has 243 wavevectors, and a listed mode's share of the heat is that of all its equivalent wavevectors together. The modes nearest Γ also stand for the longer waves that the mesh misses, so their shares, and those of the lowest frequencies, depend on the mesh. The four-phonon rates are sampled at random, so the lifetime and share of a mode that is scattered mostly that way can be far off.", "Tunnelling between branches is in the conductivity, and is left out of the shares of the heat and of the medians.", "The grains' walls are taken to scatter every phonon. The values by axis within one grain have the bulk crystal's tunnelling.", "An element's sites are numbered in the order in which the structure lists them.", "Wavevectors q are in the reciprocal axes of the conventional cell.", "The values leave out spin–orbit coupling.", "The remaining notes are on the crystal's structure and ground state.", "The gap in r²SCAN is typically 20 to 30% too narrow, by our tests."], "values": {"conductivity_W_per_m_K": 3.7, "conductivity_by_axis_W_per_m_K": {"a": 3.2, "b": 3.7, "c": 4.1}, "isotopically_pure_conductivity_W_per_m_K": 3.7, "conductivity_in_100_nm_grains_W_per_m_K": 2.5, "conductivity_by_axis_within_one_100_nm_grain_W_per_m_K": {"a": 2.1, "b": 2.6, "c": 2.7}, "frequency_below_which_heat_is_carried_in_100_nm_grains_cm-1": {"50%": 51, "90%": 232}, "percent_of_heat_by_the_lowest_three_branches_in_100_nm_grains": 53, "lattice_thermal_diffusivity_mm2_per_s": 1.7, "isochoric_heat_capacity_MJ_per_m3_K": 2.15, "heat_carriers": {"median_free_path_nm": 44, "median_speed_km_per_s": 2.2, "median_lifetime_ps": 18, "percent_of_heat_capacity_that_carries_half_the_heat": 0.75}, "frequency_below_which_heat_is_carried_cm-1": {"50%": 39, "90%": 167}, "percent_of_heat_by_frequency_cm-1": {"0 to 50": 63, "50 to 100": 22, "100 to 150": 4, "150 to 200": 3, "200 to 250": 3, "250 to 300": 2, "over 300": 3}, "percent_of_heat_by_branch": {"1": 19, "2": 26, "3": 18, "4": 11, "5": 6, "6": 2, "7 to 72": 18}, "modes_that_carry_the_most_heat": [{"branch": 3, "at": "q = (0, 0, 1/9)", "equivalent_wavevectors": 2, "frequency_cm-1": 32, "speed_km_per_s": 4.1, "lifetime_ps": 56, "percent_of_heat": 4.7}, {"branch": 4, "at": "q = (1/3, 0, 0)", "equivalent_wavevectors": 2, "frequency_cm-1": 37, "speed_km_per_s": 3.8, "lifetime_ps": 42, "percent_of_heat": 3.9}, {"branch": 3, "at": "q = (0, 1/9, 0)", "equivalent_wavevectors": 2, "frequency_cm-1": 31, "speed_km_per_s": 4.3, "lifetime_ps": 38, "percent_of_heat": 3.2}, {"branch": 2, "at": "q = (1/3, 1/9, 1/9)", "equivalent_wavevectors": 8, "frequency_cm-1": 32, "speed_km_per_s": 2.3, "lifetime_ps": 36, "percent_of_heat": 3.1}, {"branch": 2, "at": "q = (0, 1/9, 1/9)", "equivalent_wavevectors": 4, "frequency_cm-1": 27, "speed_km_per_s": 2.6, "lifetime_ps": 52, "percent_of_heat": 2.9}, {"branch": 2, "at": "q = (0, 0, 1/9)", "equivalent_wavevectors": 2, "frequency_cm-1": 15, "speed_km_per_s": 2.0, "lifetime_ps": 140, "percent_of_heat": 2.8}, {"branch": 2, "at": "q = (1/3, 0, 0)", "equivalent_wavevectors": 2, "frequency_cm-1": 23, "speed_km_per_s": 2.6, "lifetime_ps": 61, "percent_of_heat": 2.7}, {"branch": 2, "at": "q = (1/3, 0, 1/9)", "equivalent_wavevectors": 4, "frequency_cm-1": 27, "speed_km_per_s": 2.4, "lifetime_ps": 47, "percent_of_heat": 2.6}], "heat_capacity_weighted_anharmonic_linewidth_percent_of_frequency": 1.7, "cubic_forces_at_classical_thermal_displacements_percent_of_harmonic": 17, "four_phonon_percent_of_heat_carrying_phonons_scattering": 19, "tunnelling_percent_of_conductivity": 8}, "structure": {"cell": {"a": 12.953, "b": 5.329, "c": 5.065}, "sites": [["Ga", "4b", 0.1195, 0.1704, 0], ["Ga", "4b", 0.2441, 0.681, 0.0185], ["Sn", "2a", 0, 0.6689, 0.3467], ["O", "2a", 0, 0.329, 0.1061], ["O", "4b", 0.1188, 0.8344, 0.0965], ["O", "4b", 0.1425, 0.1784, 0.651], ["O", "4b", 0.2253, 0.3591, 0.1608]], "relaxed_in": "r²SCAN", "starting_structure": "a calculated one from the Alexandria database"}, "ground_state": {"method": "r²SCAN", "program": "dft", "energy_above_hull_meV_per_atom": 95, "magnetic_order": "none"}, "notes_on_the_results": {"notes": ["The conductivity would be 25% higher without four-phonon scattering, and unchanged in the relaxation-time approximation.", "Our own correction for the longest sound waves, which phono3py's mesh samples poorly, gives 16% of the conductivity.", "Tunnelling isn't calculated again for the mean values without four-phonon scattering, with one isotope of each element and in grains, but is held at 0.29 W/(m K).", "By the fitted force constants, the lowest optical mode at Γ is 36 cm⁻¹, with 59% of its kinetic energy on Ga (32% on Ga2 and 27% on Ga1), 21% on O and 19% on Sn; and the lowest mode of the waves that double the cell, at q = (1/2, 0, 0), is 24 cm⁻¹, moving the atoms mostly along c, with 57% of its kinetic energy on Ga (29% on Ga2 and 28% on Ga1), 22% on O and 21% on Sn. Under 40 cm⁻¹ the fit can be off by tens of cm⁻¹, and can hide a weak instability.", "A separate calculation of its harmonic spectrum, by frozen waves, found no imaginary mode at its own wavevectors."]}, "run_times": {"this_property": ["Drawing of randomly displaced supercells: 3 s on 4 vCPUs (AMD EPYC).", "r²SCAN single point, 72 runs: from 8 s (72 atoms, 4 k-points) to 46 s (120 atoms, 2×2×2 k-mesh) on 16 vCPUs, summing to 20 min.", "r²SCAN single point, 2 runs (72 atoms, 3 k-points): 26 to 27 s each on 4 vCPUs (AMD EPYC).", "r²SCAN DFPT permittivity and Born charges with their ground state (24 atoms, 36 k-points, further k-points of its own for the field's response): 29 s on 16 vCPUs (AMD EPYC).", "phono3py and FourPhonon, phonon Boltzmann transport with three-phonon scattering and randomly sampled four-phonon processes, after a fit of force constants to given forces (24 atoms, 243 three-phonon q-points): 7.6 min on 16 vCPUs (AMD EPYC).", "Together these used 7.6 vCPU-hours."]}}